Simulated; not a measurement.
{"formula": "La4IrGe3", "space_group": "Pmm2", "property": "plasma frequency and Fermi velocity", "method": {"name": "r²SCAN", "program": "The DFT code and BoltzTraP2 26.3.1", "known_error": "In our tests on 28 metals, its plasma frequencies missed the measured ones by 13% in the median and were mostly too high, most of all in the magnets Fe and FeSn, at 1.7 and 2.6 times the measured."}, "notes": ["BoltzTraP2 interpolated the bands from 1144 irreducible k-points. The sums over the Fermi surface are at 300 K, without spin–orbit coupling. The plasma frequency is Drude's, unscreened. All electrons are taken to have one mean free path λ, which isn't calculated. Correlations that make electrons heavier are left out.", "These are the figures of the magnetic order that is given, and can change much with that order."], "caution": "The crystal's structure or ground state is in some doubt; see the notes after the results.", "values": {"plasma_frequency_eV": 2.43, "rms_fermi_velocity_1e5_m_per_s": 2.81, "resistivity_times_mean_free_path_1e-16_ohm_m2": 25.4, "lowest_plasma_frequency_eV": 1.48, "highest_plasma_frequency_eV": 3.19, "resistivity_times_mean_free_path_along_best_axis_1e-16_ohm_m2": 16.1, "resistivity_times_mean_free_path_along_worst_axis_1e-16_ohm_m2": 55.6, "spin_polarisation_of_current_percent": 9}, "structure": {"cell": {"a": 4.217, "b": 4.466, "c": 11.179}, "sites": [["La", "1a", 0, 0, 0], ["La", "1b", 0, 0.5, 0.4803], ["La", "1c", 0.5, 0, 0.7045], ["La", "1d", 0.5, 0.5, 0.2138], ["Ir", "1a", 0, 0, 0.2718], ["Ge", "1b", 0, 0.5, 0.7724], ["Ge", "1c", 0.5, 0, 0.4124], ["Ge", "1d", 0.5, 0.5, 0.922]], "relaxed_in": "r²SCAN", "starting_structure": "a calculated one from the Alexandria database"}, "ground_state": {"method": "r²SCAN", "program": "dft", "energy_above_hull_meV_per_atom": 86, "magnetic_order": "ferromagnetic", "kind_of_order_is_decided_in_this_method": false}, "notes_on_the_results": {"notes": ["The plasma frequency is 3.19 eV along a, 2.31 along b and 1.48 along c, with a root mean square of 2.43.", "The resistivity times λ is 16.1 × 10⁻¹⁶ Ω m² along a, 26.2 along b and 55.6 along c, with a harmonic mean of 25.4.", "The mean plasma frequency is 1.79 eV for the majority spin and 1.64 eV for the minority spin, which add in squares. In these sums the two spins have 0.43 and 0.32 states per eV and atom, with root-mean-square velocities of 2.73 and 2.91 × 10⁵ m/s. With one relaxation time, the current's spin polarisation is 9%, in favour of the majority spin.", "The remaining notes are on the crystal's structure and ground state.", "The magnetic order is undecided, since a rougher run with opposed spins, which are slight within the atomic spheres, ended near or below parallel spins and wasn't followed up. DFT often gives a metal weak moments that the real one lacks, so this one's may not be real."]}, "run_times": {"this_property": ["r²SCAN single point with band energies, 8 runs (8 atoms, 432 k-points, spin-polarised): from 35 s (bands at 72 k-points) to 68 s (bands at 572 k-points) on 16 vCPUs (AMD EPYC), summing to 7.7 min.", "BoltzTraP2, band interpolation and Boltzmann transport, 4 runs (8 atoms, 12 bands): from 4 s (180 irreducible k-points) to 12 s (1,144 irreducible k-points) on 4 vCPUs (AMD EPYC), summing to 26 s.", "Together these used 2.1 vCPU-hours."]}}